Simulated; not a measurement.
{"formula": "Cd4OF6", "space_group": "P4_2/nmc", "property": "lattice thermal conductivity", "of": {"temperature_K": 300}, "method": {"name": "the phonons' Boltzmann equation with three-phonon, four-phonon and isotope scattering, and wave-like tunnelling between branches, on forces from r²SCAN", "program": "The DFT code, phono3py 4.13 and FourPhonon 1.3, with our own scripts for the force constants", "known_error": "In our test of r²SCAN near 300 K on 7 crystals with such strongly damped phonons, it was typically a factor of 1.4 from the measured value, and mostly too low."}, "notes": ["The conductivity is a mean over directions, for the perfect lattice as it is at 0 K, whether or not that survives to this temperature.", "The force constants were fitted to the forces in 62 randomly displaced supercells, with Born charges found by perturbation theory with r²SCAN.", "The strongest bonds set the cubic forces' share, which says little of a loosely held atom.", "The carriers' medians are weighted by the heat that each mode carries, and that of the free path needn't be the product of the other two. These medians follow whichever modes still carry the heat, so more scattering can raise them.", "Branches are counted from the lowest at each wavevector.", "The phonons' mesh has 225 wavevectors, and a listed mode's share of the heat is that of all its equivalent wavevectors together. The modes nearest Γ also stand for the longer waves that the mesh misses, so their shares, and those of the lowest frequencies, depend on the mesh.", "Tunnelling between branches is in the conductivity, and is left out of the shares of the heat and of the medians.", "An element's sites are numbered in the order in which the structure lists them.", "Wavevectors q are in the reciprocal axes of the conventional cell.", "The remaining notes are on the crystal's structure and ground state.", "The gap of an oxide of Zn, Cd, In or tetravalent Sn in r²SCAN is often half the real one."], "caution": "Some of these results are doubtful; see the notes after them.", "values": {"conductivity_W_per_m_K": 3.2, "conductivity_by_axis_W_per_m_K": {"a": 3.2, "b": 3.2, "c": 3.1}, "isotopically_pure_conductivity_W_per_m_K": 3.2, "conductivity_in_100_nm_grains_W_per_m_K": 2.4, "frequency_below_which_heat_is_carried_in_100_nm_grains_cm-1": {"50%": 53, "90%": 154}, "percent_of_heat_by_the_lowest_three_branches_in_100_nm_grains": 63, "lattice_thermal_diffusivity_mm2_per_s": 1.2, "isochoric_heat_capacity_MJ_per_m3_K": 2.65, "heat_carriers": {"median_free_path_nm": 29, "median_speed_km_per_s": 2.2, "median_lifetime_ps": 11, "percent_of_heat_capacity_that_carries_half_the_heat": 0.51}, "frequency_below_which_heat_is_carried_cm-1": {"50%": 42, "90%": 124}, "percent_of_heat_by_frequency_cm-1": {"0 to 40": 41, "40 to 60": 24, "60 to 80": 12, "80 to 100": 6, "100 to 120": 5, "120 to 140": 3, "140 to 160": 1, "160 to 180": 1, "180 to 200": 1, "over 200": 5}, "percent_of_heat_by_branch": {"1": 20, "2": 30, "3": 23, "4": 3, "5": 0, "6": 1, "7 to 66": 22}, "modes_that_carry_the_most_heat": [{"branch": 2, "at": "q = (1/5, 0, 0)", "equivalent_wavevectors": 4, "frequency_cm-1": 21, "speed_km_per_s": 2.3, "lifetime_ps": 100, "percent_of_heat": 9.7}, {"branch": 3, "at": "q = (1/5, 0, 0)", "equivalent_wavevectors": 4, "frequency_cm-1": 42, "speed_km_per_s": 4.6, "lifetime_ps": 14, "percent_of_heat": 5.6}, {"branch": 2, "at": "q = (1/5, 0, 1/9)", "equivalent_wavevectors": 8, "frequency_cm-1": 26, "speed_km_per_s": 2.2, "lifetime_ps": 38, "percent_of_heat": 5.3}, {"branch": 3, "at": "q = (0, 0, 1/9)", "equivalent_wavevectors": 2, "frequency_cm-1": 34, "speed_km_per_s": 4.8, "lifetime_ps": 33, "percent_of_heat": 5.0}, {"branch": 1, "at": "q = (1/5, 0, 1/9)", "equivalent_wavevectors": 8, "frequency_cm-1": 25, "speed_km_per_s": 2.2, "lifetime_ps": 35, "percent_of_heat": 4.9}, {"branch": 3, "at": "q = (1/5, 0, 1/9)", "equivalent_wavevectors": 8, "frequency_cm-1": 53, "speed_km_per_s": 4.6, "lifetime_ps": 7.3, "percent_of_heat": 4.5}, {"branch": 3, "at": "q = (1/5, 1/5, 0)", "equivalent_wavevectors": 4, "frequency_cm-1": 61, "speed_km_per_s": 4.6, "lifetime_ps": 11, "percent_of_heat": 3.6}, {"branch": 1, "at": "q = (1/5, 0, 0)", "equivalent_wavevectors": 4, "frequency_cm-1": 20, "speed_km_per_s": 2.3, "lifetime_ps": 31, "percent_of_heat": 3.0}], "heat_capacity_weighted_anharmonic_linewidth_percent_of_frequency": 5.6, "cubic_forces_at_classical_thermal_displacements_percent_of_harmonic": 22, "four_phonon_percent_of_heat_carrying_phonons_scattering": 10, "tunnelling_percent_of_conductivity": 18}, "structure": {"origin_choice": 2, "cell": {"a": 7.508, "c": 5.411}, "sites": [["Cd", "8g", 0.25, 0.002, 0.053], ["O", "2a", 0.75, 0.25, 0.75], ["F", "4d", 0.25, 0.25, 0.3232], ["F", "8f", 0.5372, 0.4628, 0.25]], "relaxed_in": "r²SCAN", "starting_structure": "a measured one from the Crystallography Open Database"}, "ground_state": {"method": "r²SCAN", "program": "dft", "energy_above_hull_meV_per_atom": 0, "magnetic_order": "none"}, "notes_on_the_results": {"notes": ["The conductivity would be 9% higher without four-phonon scattering, and unchanged in the relaxation-time approximation.", "Our own correction for the longest sound waves, which phono3py's mesh samples poorly, gives 16% of the conductivity.", "The grains' walls are taken to scatter every phonon. The conductivity in grains includes 0.56 W/(m K) of tunnelling, which was calculated again with the walls' scattering added to the modes' widths.", "Tunnelling isn't calculated again for the mean values without four-phonon scattering and with one isotope of each element, but is held at 0.56 W/(m K).", "By the fitted force constants, the lowest optical mode at Γ is 77 cm⁻¹, moving the atoms mostly perpendicular to c, with 87% of its kinetic energy on Cd and 13% on F (13% on F2); and the lowest mode of the waves that double the cell, at X, is 48 cm⁻¹, moving the atoms mostly perpendicular to c, with 83% of its kinetic energy on Cd and 14% on F (10% on F2). A mode can be low because its atoms are heavy, so these shares needn't show which atom is held most loosely.", "At 300 K its phonons are strongly damped. Heat then also shifts their frequencies, which is left out, and can change the value by a third or more.", "A separate calculation of its harmonic spectrum, by frozen waves, found no imaginary mode at its own wavevectors.", "The remaining notes are on the crystal's structure and ground state.", "Learned potentials relaxed some other structures of this formula and put them higher, and DFT didn't calculate them, so one may still be lower."]}, "run_times": {"this_property": ["Drawing of randomly displaced supercells: 2 s on 4 vCPUs (Intel Xeon).", "r²SCAN single point, 14 runs: from 15 s (66 atoms, 4 k-points) to 35 s (66 atoms, 2×2×2 k-mesh) on 4 vCPUs, summing to 6.2 min.", "r²SCAN single point, 52 runs: from 10 s (110 atoms, 2 k-points) to 34 s (110 atoms, 2×2×2 k-mesh) on 16 vCPUs (AMD EPYC), summing to 14 min.", "r²SCAN DFPT permittivity and Born charges with their ground state (22 atoms, 48 k-points, further k-points of its own for the field's response): 37 s on 16 vCPUs (AMD EPYC).", "phono3py and FourPhonon, phonon Boltzmann transport with three-phonon scattering and randomly sampled four-phonon processes, after a fit of force constants to given forces (22 atoms, 225 three-phonon q-points): 3.1 min on 16 vCPUs (AMD EPYC).", "Together these used 5.0 vCPU-hours."]}}